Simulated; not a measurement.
{"formula": "C8H5NO3", "space_group": "P2_1/c", "property": "electric field gradients and quadrupole couplings", "method": {"name": "r²SCAN+rVV10", "program": "dft", "known_error": "In our tests on 74 crystals, 83 quadrupole couplings of various elements lay typically 10% from the measured ones, and within 25% four times in five, though small ones can be far off."}, "notes": ["The gradients are for atoms at rest. Vzz is the tensor's principal value of largest size. A coupling is the size of eQVzz/h, for the isotope's tabulated quadrupole moment Q (Stone, IAEA, INDC(NDS)-0833, 2021). A site's number counts its element's sites in the structure's order.", "Our tests had no ²H, and no ¹⁴N in a molecule. Where water or a CH₃, NH₃ or NH₄ group turns, a measured coupling is an average, and can be far smaller.", "The remaining notes are on the crystal's structure and ground state.", "In a crystal of molecules, the gap in r²SCAN+rVV10 was typically 35 to 45% narrower than by G₀W₀ in our tests."], "caution": "Some of these results are doubtful; see the notes after them.", "structure": {"cell": {"a": 8.072, "b": 7.903, "c": 10.705, "beta": 97.04}, "sites": [["C", "4e", 0.0567, 0.0757, 0.1827], ["C", "4e", 0.1418, 0.1706, 0.0914], ["C", "4e", 0.1581, 0.1529, 0.58], ["C", "4e", 0.2509, 0.1361, 0.4822], ["C", "4e", 0.2964, 0.6784, 0.9507], ["C", "4e", 0.3104, 0.5101, 0.924], ["C", "4e", 0.3751, 0.7333, 0.359], ["C", "4e", 0.4316, 0.6476, 0.7829], ["H", "4e", 0.0642, 0.5636, 0.6776], ["H", "4e", 0.1099, 0.0538, 0.6351], ["H", "4e", 0.2365, 0.7318, 0.0264], ["H", "4e", 0.3865, 0.5982, 0.3508], ["H", "4e", 0.4982, 0.6542, 0.7018], ["O", "4e", 0.0158, 0.6465, 0.2391], ["O", "4e", 0.2861, 0.209, 0.9377], ["O", "4e", 0.3932, 0.0106, 0.3211], ["N", "4e", 0.2172, 0.0859, 0.008]], "relaxed_in": "r²SCAN+rVV10", "starting_structure": "a measured one from the Crystallography Open Database"}, "values": {"sites": {"C1": {"Vzz_1e21_V_per_m2": 5.16, "asymmetry": 0.27}, "C2": {"Vzz_1e21_V_per_m2": 2.23, "asymmetry": 0.53}, "C3": {"Vzz_1e21_V_per_m2": 1.63, "asymmetry": 0.82}, "C4": {"Vzz_1e21_V_per_m2": -3.33, "asymmetry": 0.46}, "C5": {"Vzz_1e21_V_per_m2": 2.17, "asymmetry": 0.21}, "C6": {"Vzz_1e21_V_per_m2": 3.31, "asymmetry": 0.5}, "C7": {"Vzz_1e21_V_per_m2": 2.01, "asymmetry": 0.35}, "C8": {"Vzz_1e21_V_per_m2": -3.54, "asymmetry": 0.81}, "H1": {"Vzz_1e21_V_per_m2": 2.4, "asymmetry": 0.04, "isotope": "2H", "quadrupole_coupling_size_MHz": 0.166, "highest_NQR_line_MHz": 0.126}, "H2": {"Vzz_1e21_V_per_m2": 2.75, "asymmetry": 0.07, "isotope": "2H", "quadrupole_coupling_size_MHz": 0.19, "highest_NQR_line_MHz": 0.146}, "H3": {"Vzz_1e21_V_per_m2": 2.97, "asymmetry": 0.04, "isotope": "2H", "quadrupole_coupling_size_MHz": 0.205, "highest_NQR_line_MHz": 0.156}, "H4": {"Vzz_1e21_V_per_m2": 3.06, "asymmetry": 0.05, "isotope": "2H", "quadrupole_coupling_size_MHz": 0.212, "highest_NQR_line_MHz": 0.161}, "H5": {"Vzz_1e21_V_per_m2": 2.92, "asymmetry": 0.12, "isotope": "2H", "quadrupole_coupling_size_MHz": 0.202, "highest_NQR_line_MHz": 0.157}, "O1": {"Vzz_1e21_V_per_m2": -18.7, "asymmetry": 0.38, "isotope": "17O", "quadrupole_coupling_size_MHz": 11.5, "highest_NQR_line_MHz": 3.37}, "O2": {"Vzz_1e21_V_per_m2": 17.2, "asymmetry": 0.26, "isotope": "17O", "quadrupole_coupling_size_MHz": 10.6, "highest_NQR_line_MHz": 3.15}, "O3": {"Vzz_1e21_V_per_m2": 13.8, "asymmetry": 0.13, "isotope": "17O", "quadrupole_coupling_size_MHz": 8.55, "highest_NQR_line_MHz": 2.56}, "N": {"Vzz_1e21_V_per_m2": 11.5, "asymmetry": 0.82, "Vzz_axis": "towards a neighbouring O", "isotope": "14N", "quadrupole_coupling_size_MHz": 5.69, "highest_NQR_line_MHz": 5.44}}}, "ground_state": {"method": "r²SCAN+rVV10", "program": "dft", "energy_above_hull_meV_per_atom": 441, "magnetic_order": "none"}, "notes_on_the_results": {"notes": ["By Löwdin's projections, N's p orbital along the axis of Vzz holds 0.84 electrons, and the two across it 1.38 each on average. These counts move charge from anions to cations, so they compare only between sites with like neighbours, and to about 0.03 electron. In our tests such counts followed large changes of a gradient, but not always those of about 10%.", "Where the asymmetry is near 1, Vzz's sign and axis say little.", "The remaining notes are on the crystal's structure and ground state.", "Its volume ends 5% smaller than in the measured structure from which it began. The calculation leaves out thermal and zero-point expansion."]}, "run_times": {"this_property": ["r²SCAN+rVV10 single point with electric field gradients (68 atoms, 60 k-points): 24 s on 16 vCPUs (AMD EPYC).", "r²SCAN+rVV10 single point (68 atoms, 60 k-points): 33 s on 16 vCPUs (AMD EPYC).", "Together these used 15 vCPU-minutes."]}}